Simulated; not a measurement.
{"formula": "K6MgO4", "space_group": "P6_3mc", "property": "electric field gradients and quadrupole couplings", "method": {"name": "r²SCAN", "program": "dft", "known_error": "In our tests on 74 crystals, 83 quadrupole couplings of various elements lay typically 10% from the measured ones, and within 25% four times in five, though small ones can be far off."}, "notes": ["The gradients are for atoms at rest. Vzz is the tensor's principal value of largest size. A coupling is the size of eQVzz/h, for the isotope's tabulated quadrupole moment Q (Stone, IAEA, INDC(NDS)-0833, 2021). A site's number counts its element's sites in the structure's order.", "The remaining notes are on the crystal's structure and ground state.", "The gap in r²SCAN is typically 20 to 30% too narrow, by our tests."], "values": {"sites": {"K1": {"Vzz_1e21_V_per_m2": 3.61, "asymmetry": 0.38, "isotope": "39K", "quadrupole_coupling_size_MHz": 5.26, "highest_NQR_line_MHz": 2.69}, "K2": {"Vzz_1e21_V_per_m2": -2.98, "asymmetry": 0.19, "isotope": "39K", "quadrupole_coupling_size_MHz": 4.35, "highest_NQR_line_MHz": 2.19}, "Mg": {"Vzz_1e21_V_per_m2": -0.23, "asymmetry": 0.0, "Vzz_axis": "along c (towards a neighbouring O)", "isotope": "25Mg", "quadrupole_coupling_size_MHz": 1.09, "highest_NQR_line_MHz": 0.328}, "O1": {"Vzz_1e21_V_per_m2": -0.41, "asymmetry": 0.0, "isotope": "17O", "quadrupole_coupling_size_MHz": 0.254, "highest_NQR_line_MHz": 0.076}, "O2": {"Vzz_1e21_V_per_m2": 1.31, "asymmetry": 0.27, "isotope": "17O", "quadrupole_coupling_size_MHz": 0.814, "highest_NQR_line_MHz": 0.241}}}, "structure": {"cell": {"a": 8.451, "c": 6.571}, "sites": [["K", "6c", 0.1444, 0.8556, 0], ["K", "6c", 0.4645, 0.5355, 0.322], ["Mg", "2b", "1/3", "2/3", 0.717], ["O", "2b", "1/3", "2/3", 0.0219], ["O", "6c", 0.2016, 0.7984, 0.6172]], "relaxed_in": "r²SCAN", "starting_structure": "a calculated one from the Materials Project"}, "ground_state": {"method": "r²SCAN", "program": "dft", "energy_above_hull_meV_per_atom": 0, "magnetic_order": "none"}, "run_times": {"this_property": ["r²SCAN single point with electric field gradients (22 atoms, 150 k-points): 23 s on 4 vCPUs (AMD EPYC)."]}}